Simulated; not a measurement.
{"formula": "HfGeTe", "space_group": "P4/nmm", "property": "Seebeck coefficient against doping and temperature", "of": {"carriers": "electrons"}, "method": {"name": "Boltzmann equation at a constant relaxation time, on r²SCAN's bands with spin–orbit coupling", "program": "The DFT code and BoltzTraP2 26.3.1", "known_error": "In our tests on six undoped semimetals at 300 K, it had the wrong sign in four, and missed the measured coefficients by 9 to 177 μV/K. In later tests with the DFT code on ScAs and WSi₂, whose bands overlap by over 1 eV, it had the right signs, and missed their small coefficients by up to 7 μV/K. Our only test on a doped crystal whose bands overlap by over 0.1 eV in r²SCAN was Cu₃SbSe₄, which is really a semiconductor, and there it missed measured coefficients by up to 340 μV/K. Our checks add no k-points between the lines that a note describes, so a value can occasionally be off by several times what they show, above all where many bands cross near an edge, as in a supercell."}, "notes": ["Each mass is that of one parabolic band with as many electrons and the same conductivity or Seebeck coefficient. Those are of the electrons alone, and count the undoped crystal's own among them.", "The values without an axis are for grains of all orientations side by side.", "While one sign of carrier conducts, the coefficient depends on how the relaxation time changes with energy, and not on its length. The second set of values has scattering in proportion to the density of states, which in doped crystals missed measurements by more, nearly always falling short, and sometimes had the wrong sign. Among undoped semimetals it had the measured sign in CoSi, NbP, NbAs, TaAs and ScAs, but on r²SCAN's bands not in Fe₂VAl.", "Doping only moves the Fermi level in the static crystal's bands, which is crude at 10²¹ per cm³. Phonon drag and polarons are left out, and whether the crystal can be so doped or so heated isn't calculated."], "caution": "Some of these results are doubtful; see the notes after them.", "values": {"net_doping_per_cm3": [1e+18, 1e+19, 1e+20, 1e+21], "seebeck_coefficient_microvolt_per_K": {"300 K": [1, 1, 1, 2], "600 K": [1, 1, 1, 4], "900 K": [4, 4, 4, 6]}, "seebeck_coefficient_with_scattering_by_density_of_states_microvolt_per_K": {"300 K": [6, 6, 6, 6], "600 K": [11, 11, 11, 12], "900 K": [17, 17, 17, 18]}, "seebeck_coefficient_by_axis_microvolt_per_K": {"a": {"300 K": [1, 1, 1, 2], "600 K": [1, 1, 2, 5], "900 K": [5, 5, 5, 7]}, "c": {"300 K": [-9, -9, -9, -6], "600 K": [-16, -16, -16, -12], "900 K": [-19, -19, -19, -18]}}, "conductivity_over_relaxation_time_1e18_per_ohm_m_s": {"300 K": [250, 250, 250, 250], "600 K": [250, 250, 250, 250], "900 K": [250, 250, 250, 240]}, "conductivity_over_relaxation_time_by_axis_1e18_per_ohm_m_s": {"a": {"300 K": [370, 370, 370, 360], "600 K": [370, 370, 370, 360], "900 K": [360, 360, 360, 350]}, "c": {"300 K": [20, 20, 20, 23], "600 K": [20, 20, 20, 22], "900 K": [20, 20, 20, 22]}}, "undoped_seebeck_coefficient_microvolt_per_K": {"300 K": 1, "600 K": 1, "900 K": 4}, "undoped_seebeck_coefficient_with_scattering_by_density_of_states_microvolt_per_K": {"300 K": 6, "600 K": 11, "900 K": 17}, "undoped_seebeck_coefficient_by_axis_microvolt_per_K": {"a": {"300 K": 1, "600 K": 1, "900 K": 5}, "c": {"300 K": -9, "600 K": -16, "900 K": -19}}, "undoped_conductivity_over_relaxation_time_1e18_per_ohm_m_s": {"300 K": 250, "600 K": 250, "900 K": 250}, "undoped_conductivity_over_relaxation_time_by_axis_1e18_per_ohm_m_s": {"a": {"300 K": 370, "600 K": 370, "900 K": 360}, "c": {"300 K": 20, "600 K": 20, "900 K": 20}}, "undoped_carriers_of_each_sign_per_cm3": {"300 K": 8.3e+20, "600 K": 8.6e+20, "900 K": 9.2e+20}, "fermi_level_above_the_conduction_band_bottom_eV": {"300 K": [0.3, 0.3, 0.31, 0.42], "600 K": [0.3, 0.3, 0.31, 0.41], "900 K": [0.3, 0.3, 0.31, 0.41]}, "conductivity_mass_in_electron_masses": {"300 K": [0.22, 0.22, 0.23, 0.31], "600 K": [0.24, 0.24, 0.25, 0.32], "900 K": [0.27, 0.27, 0.27, 0.34]}, "seebeck_mass_in_electron_masses": {"300 K": [0.62, 0.61, 0.6, 0.58], "600 K": [0.72, 0.72, 0.7, 0.62], "900 K": [0.76, 0.76, 0.75, 0.68]}, "overlap_of_these_bands_eV": 0.71}, "structure": {"origin_choice": 2, "cell": {"a": 3.731, "c": 10.238}, "sites": [["Hf", "2c", 0.25, 0.25, 0.2075], ["Ge", "2a", 0.75, 0.25, 0], ["Te", "2c", 0.25, 0.25, 0.6617]], "relaxed_in": "r²SCAN", "starting_structure": "a measured one from the Crystallography Open Database"}, "ground_state": {"method": "r²SCAN", "program": "dft", "energy_above_hull_meV_per_atom": 0, "magnetic_order": "none"}, "notes_on_the_results": {"notes": ["The undoped crystal's own electrons and holes change the coefficient by 10 μV/K or more up to 10²¹ per cm³ at 300 K, up to 10²¹ at 600 K and up to 10²¹ at 900 K, and the second set's often at heavier doping and lower temperature too. Those values, of which some even have their sign reversed, hang on the overlap, and on giving electrons and holes the same relaxation time. r²SCAN can close a real gap. HSE06 gives these bands no gap.", "The bands have an overlap of 0.71 eV, against an overlap of 0.73 eV without spin–orbit coupling. A narrow gap or an overlap can change much with the method, and these results with it.", "Within 0.3 eV of their bottom, the conduction bands have minima at a point near k = (0.47, 0, 0.5) (4 valleys), at a point near k = (0.46, 0.03, 0) (8 valleys, 0.11 eV higher) and at a point near k = (0.42, 0.06, 0) (8 valleys, 0.13 eV higher). Here k is in the reciprocal axes of the conventional cell. Valleys with a barrier of under 15 meV between them count as one. Where two bands cross, the interpolation can make the crossing look like a valley.", "The sums count the calculated bands' states within 1.2 eV of the band edges, with BoltzTraP2's limit on the Fermi function's argument (fd._FD_XMAX) set to 60. For the second set, our script finds the mean squared velocity at each energy in bins of 0.005 meV, on up to eight randomly shifted k-meshes.", "BoltzTraP2 interpolated the bands from 1,801 k-points that symmetry leaves distinct, and misses further points in and around the overlap by about 4 meV. The crystal's lattice planes lie up to 10.2 Å apart, so each k-point near a band edge was put on a line of 16 across the zone, at right angles to those planes. As a check, the sums were repeated with lines of half as many, and with a Fourier series that is smoother from one line to the next, and on a coarser mesh of the interpolated bands, each time with other random shifts. That changes the given tables of Seebeck coefficients and conductivities by 2% or less, with a coefficient's size taken as at least 86 μV/K and at most 500.", "If the real crystal has a gap, even HSE06 may leave it too narrow or closed, since the structure was relaxed without one, which can move the bonds that set it.", "The undoped values hang on the overlap, and the coefficient above all on the assumption that electrons and holes have the same relaxation time.", "No doping that was calculated gives the coefficient the carriers' own sign, so they have no power factor.", "The remaining notes are on the crystal's structure and ground state.", "The crystal's relaxation moved far from the starting structure.", "Its volume ends 12% larger and its cell's c ends 20% longer than in the measured structure from which it began, which is beyond the usual error."]}, "run_times": {"this_property": ["r²SCAN+SOC single point with band energies, 4 runs (6 atoms, 384 k-points): from 18 s (bands at 40 k-points) to 47 s (bands at 271 k-points) on 16 vCPUs (AMD EPYC), summing to 2.0 min.", "r²SCAN+SOC single point with band energies, 5 runs (6 atoms, 384 k-points): from 3.2 min (bands at 226 k-points) to 6.1 min (bands at 227 k-points) on 4 vCPUs (Intel Xeon), summing to 21 min.", "BoltzTraP2, band interpolation and Boltzmann transport, 4 runs (6 atoms, 7 bands): from 51 s to 96 s (both of those: 1,801 irreducible k-points) on 4 vCPUs, summing to 4.4 min.", "BoltzTraP2, band interpolation and search for valleys (6 atoms, 7 bands, 676 irreducible k-points): 14 s on 4 vCPUs (AMD EPYC).", "Together these used 2.2 vCPU-hours."]}}